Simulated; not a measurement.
{"formula": "Fe2MnGa", "space_group": "Immm", "property": "orbital make-up of the electronic states", "method": {"name": "r²SCAN, with Löwdin's projections of the states", "program": "our DFT code", "known_error": "In our tests on 61 crystals, our DFT code and VASP agreed within 0.05 eV on a centre and 1 point on a share nine times in ten, but another choice of orbitals often changes a share by 10 to 60% of itself, and typically moves a centre by 0.1 eV, or by 0.3 for an early metal's d and 0.7 for a metal's p."}, "notes": ["Our DFT code projects the states on free atoms' orbitals, made orthogonal by Löwdin's method, and our own script averages over energy, so counts and shares are approximate.", "A shell's centre is the mean energy of the middle 80% of its filled states, over all its element's atoms, and its marks are the means around their 10% and 90% points. Its count includes its share of the bonds, so a formally empty shell has one too.", "Energies are from the Fermi level, and states are counted down to −12 eV, or −17 for Ga 4s and Ga 4p. A shell may have gaps between its marks, so its centre is a mean and needn't be a level. Weight in a distant band can pull a mark far out, and the centre too.", "Densities of states are of both spins, and are converged to about 5%, except beside narrow peaks and in dips. Those at the Fermi level are averaged over about 0.1 eV, so beside a steep edge they take in its tail.", "The rest of the states lies in shells that aren't named, such as most elements' outer s, or in no orbital, as between the atoms. Most metals' empty p shells aren't projected on, so their neighbours' counts and shares take in part of that weight.", "The remaining notes are on the crystal's structure and ground state.", "r²SCAN puts the magnetic metals Cr, Fe and Co too low in energy beside many of their compounds, so one that has been made can seem unstable, most of all where that element is among its competing phases.", "r²SCAN can give a metal moments that are too large, or that the real one lacks, and can choose the wrong order."], "caution": "The crystal's structure or ground state is in some doubt; see the notes after the results.", "structure": {"cell": {"a": 3.186, "b": 3.972, "c": 8.094}, "sites": [["Fe", "4i", 0, 0, 0.2513], ["Mn", "2b", 0, 0.5, 0.5], ["Ga", "2d", 0.5, 0, 0.5]], "relaxed_in": "r²SCAN", "starting_structure": "a calculated one from the Alexandria database"}, "values": {"filled_shells": {"Fe 3d": {"electrons_per_atom": 6.7, "centre_eV": -2.46, "lower_mark_eV": -4.3, "upper_mark_eV": -0.7}, "Mn 3d": {"electrons_per_atom": 5.8, "centre_eV": -2.26, "lower_mark_eV": -4.3, "upper_mark_eV": -0.7}, "Ga 4s": {"electrons_per_atom": 1.3, "centre_eV": -7.43, "lower_mark_eV": -9.5, "upper_mark_eV": -3.0}, "Ga 4p": {"electrons_per_atom": 2.8, "centre_eV": -3.66, "lower_mark_eV": -6.6, "upper_mark_eV": -1.0}}, "states_at_the_fermi_level_per_eV_per_atom": 0.6, "mean_states_per_eV_per_atom_in_ranges_from_the_fermi_level": {"−1.5 to 0 eV": 1.11, "−0.3 to 0 eV": 0.83, "0 to 0.3 eV": 0.46, "0 to 1.5 eV": 0.56}, "shares_at_the_fermi_level_percent": {"Fe 3d": 55, "Mn 3d": 22, "Ga 4p": 9, "Ga 4s": 2, "the rest": 12}, "states_at_the_fermi_level_per_eV_per_atom_of_its_element": {"Fe 3d": 0.66, "Mn 3d": 0.53, "Ga 4s": 0.052, "Ga 4p": 0.21}}, "ground_state": {"method": "r²SCAN", "program": "our DFT code", "energy_above_hull_meV_per_atom": 78, "magnetic_order": "ferromagnetic", "kind_of_order_is_decided_in_this_method": false}, "notes_on_the_results": {"notes": ["Within 1.5 eV of the Fermi level the density of states, per eV and atom and averaged over about 0.1 eV, is highest (1.70) at −1.10 eV. Within 1.5 eV of the Fermi level it is lowest (0.45) at +0.85 eV.", "The remaining notes are on the crystal's structure and ground state.", "The crystal's relaxation began in space group C2/m with 4 atoms in the primitive cell, and ended within 0.03 Å of the higher symmetry of space group Immm.", "The magnetic order is undecided, since the lowest states are too close to rank with confidence."]}, "run_times": {"this_property": ["Our DFT code, r²SCAN single point with density of states (4 atoms, 12×12×12 k-mesh, 22×22×22 k-mesh for the density of states, spin-polarised): 25 s on 16 vCPUs (AMD EPYC)."]}}